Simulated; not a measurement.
{"formula": "BaAlH5", "space_group": "Pna2_1", "property": "Seebeck coefficient against doping and temperature", "of": {"carriers": "electrons"}, "method": {"name": "Boltzmann equation at a constant relaxation time, on r²SCAN's bands with spin–orbit coupling", "program": "The DFT code and BoltzTraP2 26.3.1", "known_error": "In our only tests with gaps over 1 eV in r²SCAN, on three oxides and TiCoSb, whose gaps reach 2.2 eV, it fell short of all 14 measured coefficients, typically by a third. Our checks add no k-points between the lines that a note describes, so a value can occasionally be off by several times what they show, above all where many bands cross near an edge, as in a supercell."}, "notes": ["Each mass is that of one parabolic band with as many electrons and the same conductivity or Seebeck coefficient.", "The values without an axis are for grains of all orientations side by side.", "While one sign of carrier conducts, the coefficient depends on how the relaxation time changes with energy, and not on its length. The second set of values has scattering in proportion to the density of states, which in doped crystals missed measurements by more, nearly always falling short, and sometimes had the wrong sign.", "The highest power factor is sought among the dopings of 10¹⁷ to 10²¹ per cm³ that give the coefficient the carriers' own sign, and leave the Fermi level within 0.5 eV of the gap.", "Doping only moves the Fermi level in the static crystal's bands, which is crude at 10²¹ per cm³. Phonon drag and polarons are left out, and whether the crystal can be so doped or so heated isn't calculated.", "The remaining notes are on the crystal's structure and ground state.", "The gap in r²SCAN is typically 20 to 30% too narrow, by our tests."], "values": {"net_doping_per_cm3": [1e+18, 1e+19, 1e+20, 1e+21], "seebeck_coefficient_microvolt_per_K": {"300 K": [-641, -443, -251, -91], "600 K": [-727, -529, -332, -146], "900 K": [-768, -570, -372, -178]}, "seebeck_coefficient_with_scattering_by_density_of_states_microvolt_per_K": {"300 K": [-572, -375, -190, -47], "600 K": [-673, -475, -280, -107], "900 K": [-729, -531, -334, -150]}, "seebeck_coefficient_by_axis_microvolt_per_K": {"a": {"300 K": [-654, -456, -262, -97], "600 K": [-739, -541, -344, -156], "900 K": [-780, -582, -384, -190]}, "b": {"300 K": [-636, -438, -247, -86], "600 K": [-718, -519, -322, -132], "900 K": [-753, -554, -356, -159]}, "c": {"300 K": [-630, -432, -240, -85], "600 K": [-720, -522, -325, -142], "900 K": [-766, -567, -370, -178]}}, "conductivity_over_relaxation_time_1e18_per_ohm_m_s": {"300 K": [0.034, 0.33, 3.3, 27], "600 K": [0.027, 0.27, 2.7, 23], "900 K": [0.022, 0.22, 2.2, 20]}, "conductivity_over_relaxation_time_by_axis_1e18_per_ohm_m_s": {"a": {"300 K": [0.038, 0.38, 3.9, 35], "600 K": [0.034, 0.34, 3.4, 31], "900 K": [0.03, 0.3, 3.0, 28]}, "b": {"300 K": [0.031, 0.31, 3.0, 25], "600 K": [0.024, 0.24, 2.3, 20], "900 K": [0.019, 0.19, 1.8, 16]}, "c": {"300 K": [0.031, 0.31, 3.0, 23], "600 K": [0.023, 0.23, 2.3, 19], "900 K": [0.019, 0.19, 1.8, 16]}}, "fermi_level_above_the_conduction_band_bottom_eV": {"300 K": [-0.12, -0.06, 0.0, 0.1], "600 K": [-0.31, -0.19, -0.07, 0.07], "900 K": [-0.52, -0.35, -0.16, 0.04]}, "conductivity_mass_in_electron_masses": {"300 K": [0.84, 0.84, 0.86, 1.0], "600 K": [1.0, 1.0, 1.1, 1.2], "900 K": [1.3, 1.3, 1.3, 1.4]}, "seebeck_mass_in_electron_masses": {"300 K": [3.1, 3.1, 3.2, 3.2], "600 K": [3.1, 3.1, 3.1, 2.9], "900 K": [2.8, 2.8, 2.8, 2.6]}, "highest_power_factor_over_relaxation_time_1e10_W_per_m_K2_s": {"300 K": 26, "600 K": 51, "900 K": 64}, "doping_at_that_power_factor_per_cm3": {"300 K": 4e+20, "600 K": 7e+20, "900 K": 1e+21}, "seebeck_coefficient_at_that_power_factor_microvolt_per_K": {"300 K": -150, "600 K": -172, "900 K": -182}, "gap_of_these_bands_eV": 3.18}, "structure": {"cell": {"a": 9.171, "b": 7.039, "c": 5.084}, "sites": [["Ba", "4a", 0.1864, 0.1549, 0], ["Al", "4a", 0.0409, 0.6535, 0.0264], ["H", "4a", 0.0078, 0.5524, 0.3473], ["H", "4a", 0.0781, 0.7865, 0.7534], ["H", "4a", 0.0843, 0.8421, 0.2308], ["H", "4a", 0.1406, 0.3038, 0.5219], ["H", "4a", 0.2062, 0.5436, 0.0408]], "relaxed_in": "r²SCAN", "starting_structure": "a calculated one from the Materials Project"}, "ground_state": {"method": "r²SCAN", "program": "dft", "energy_above_hull_meV_per_atom": 0, "magnetic_order": "none"}, "notes_on_the_results": {"notes": ["The bands have a gap of 3.18 eV, against a gap of 3.18 eV without spin–orbit coupling.", "Within 0.3 eV of their bottom, the conduction bands have minima at a point near k = (0.5, 0.25, 0.1) (4 valleys), at the zone-boundary point k = (0, 0.5, 0.5) (one valley, shared by 2 bands, 0.01 eV higher), at Γ (one valley, 0.14 eV higher) and at a point near k = (0, 0.25, 0.19) (4 valleys, 0.23 eV higher). Here k is in the reciprocal axes of the conventional cell. Valleys with a barrier of under 15 meV between them count as one. Where two bands cross, the interpolation can make the crossing look like a valley.", "The sums count the calculated bands' states within 1.2 eV of the band edges, with BoltzTraP2's limit on the Fermi function's argument (fd._FD_XMAX) set to 60. For the second set, our script finds the mean squared velocity at each energy in bins of 0.005 meV, on up to eight randomly shifted k-meshes.", "BoltzTraP2 interpolated the bands from 967 k-points that symmetry leaves distinct, and misses further points near the edges by about 1 meV. The crystal's lattice planes lie up to 9.2 Å apart, so each k-point near a band edge was put on a line of 12 across the zone, at right angles to those planes. As a check, the sums were repeated with lines of half as many, and with a Fourier series that is smoother from one line to the next, each time with other random shifts. That changes the given tables of Seebeck coefficients and conductivities by 1% or less, with a coefficient's size taken as at least 86 μV/K and at most 500."]}, "run_times": {"this_property": ["r²SCAN+SOC single point with band energies, 4 runs (28 atoms, 36 k-points): from 12 s (bands at 6 k-points) to 63 s (bands at 214 k-points) on 16 vCPUs (AMD EPYC), summing to 2.6 min.", "r²SCAN+SOC single point with band energies, 3 runs (28 atoms, 36 k-points): from 2.4 min (bands at 198 k-points) to 3.0 min (bands at 199 k-points) on 16 vCPUs (Intel Xeon), summing to 8.1 min.", "BoltzTraP2, band interpolation and Boltzmann transport, 3 runs (28 atoms, 24 bands): from 33 s (820 irreducible k-points) to 51 s (967 irreducible k-points) on 4 vCPUs (AMD EPYC), summing to 2.0 min.", "BoltzTraP2, band interpolation and search for valleys (28 atoms, 24 bands, 377 irreducible k-points): 9 s on 4 vCPUs (AMD EPYC).", "Together these used 3.0 vCPU-hours."]}}